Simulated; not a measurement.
{"material": "amorphous Ta₅₀Bi₂₆Al₁₄W₁₀ oxide", "family": "optical oxide films and glasses", "design": {"base": "Ta", "second": "Bi", "second_percent": 26, "third": "W", "third_percent": 10, "fourth": "Al", "fourth_percent": 14}, "nominal_atomic_percent": {"Al": 4.44, "Bi": 8.25, "O": 68.25, "Ta": 15.87, "W": 3.17}, "method": "One cell of this glass, which learned potentials quenched from the melt and DFT then relaxed. One cell's values scatter about the glass's. Springs kept the hot anions from pairing. So fast a quench leaves more disorder than a real glass has, and the composition may really crystallise or unmix. VASP then calculated the cells in r²SCAN+rVV10 at one k-point, without spin. A cell counts as relaxed if no force is over 0.15 eV/Å. A learned potential proposes how the ions follow a strain or a field, and directions in which it slides are pinned. That can leave one cell's modulus a fifth too high. The moduli are Voigt's averages, an upper bound. Neighbours are counted within 1.32 times the cation's usual distance to its three nearest anions, and their means are over the cations. The mean bond length averages each kind of bond's median. The formation energy is from the elements' crystals and molecules, whose runs had their own cutoff and k-meshes, with no correction. The electrons' responses are plain r²SCAN's. ε∞ and the Born charges are from our DFT code, by perturbation theory on a 3×3×3 mesh, and the ions' part of κ from its r²SCAN+rVV10 forces at one k-point. For the charges and the ions' part, our DFT code first relaxed each cell's atoms and volume again, in r²SCAN+rVV10. ε∞, the other values and any relaxed structure shown are of the cells as VASP had relaxed them. The spectrum is VASP's, of independent electrons on a 2×2×2 mesh, with the empty bands raised by HSE06's shift. Tauc's line is fitted where α is 30,000 to 200,000 per cm, and no gap is given where it ends well below the cells' lowest transitions. The index is at 633 nm, from our DFT code's ε∞, with that spectrum's dispersion.", "check_against_measurements": {"summary": "Against measurements on dense films and bulk glasses of oxides and oxynitrides, this method's mean error, and its root-mean-square error in a change, were: density 1% low and 5% (45 cases); Young's modulus 18% low and 21% (29 cases); index 1% high and 3% (34 cases); dielectric constant κ 3% low and 37% (76 cases); Tauc gap 13% low and 23% (31 cases, and 1 with no value). Over amorphous materials of all sorts, they were 1% high and 2% for 50 bond lengths, and 1% high and 13% for 53 coordination numbers. No formation energy or thermal conductivity was compared. Those cases had ε∞, the Born charges and the forces from VASP, so the index and κ with our DFT code's haven't been compared with measurements.", "properties": {"density": {"bar": "met", "least_change_taken_as_resolved": "12%"}, "Young's modulus": {"bar": "missed, with an error in a change of 21% (23% among films), against a bar of 11% and 64% for predicting no change", "least_change_taken_as_resolved": "26%"}, "refractive index": {"bar": "missed, with an error in a change of 4.1% among films, against a bar of 3.5% and 19% for predicting no change", "least_change_taken_as_resolved": "7%"}, "dielectric constant κ": {"bar": "missed, with an error in a change of 37% (45% among films), against a bar of 15% and 90% for predicting no change", "least_change_taken_as_resolved": "57%"}, "Tauc gap": {"bar": "missed, with an error in a change of 23%, against a bar of 9% and 39% for predicting no change", "least_change_taken_as_resolved": "26%"}, "mean bond length": {"bar": "missed, with an error in a change of 2.7% among films, against a bar of 2% and 22% for predicting no change", "least_change_taken_as_resolved": "4%"}, "mean coordination number": {"bar": "missed, with an error in a change of 13% (15% among films), against a bar of 10% and 69% for predicting no change", "least_change_taken_as_resolved": "17%"}}}, "atoms_in_the_cell": {"Al": 5, "Bi": 8, "O": 66, "Ta": 15, "W": 3}, "density_g_per_cm3": 6.962, "youngs_modulus_gpa": 63.962, "mean_coordination": 5.548, "mean_bond_length_angstrom": 2.041, "formation_energy_ev_per_atom": -2.616, "static_dielectric_constant": 15.044, "refractive_index": 2.051, "tauc_gap_ev": 4.16, "bulk_modulus_gpa": 35.955, "shear_modulus_gpa": 26.573, "electronic_dielectric_constant": 4.022, "hse06_gap_between_levels_at_gamma_ev": 4.0, "failures": [], "structure_from_the_learned_potential": {"cubic_cell_side_angstrom": 11.478, "positions_angstrom": {"Al": [[11.141, 9.889, 2.397], [6.41, 0.338, 3.483], [4.22, 9.306, 7.047], [8.176, 3.971, 5.819], [3.573, 0.351, 4.992]], "Bi": [[9.155, 2.329, 9.795], [0.125, 4.482, 3.732], [3.106, 7.205, 0.943], [8.05, 8.433, 8.247], [1.966, 7.514, 8.707], [6.566, 8.933, 1.402], [2.098, 3.621, 6.826], [5.329, 3.546, 1.799]], "O": [[8.416, 8.854, 5.55], [3.687, 0.362, 9.732], [4.407, 5.638, 11.333], [5.267, 0.856, 4.756], [6.986, 10.135, 4.003], [7.659, 11.265, 6.568], [5.647, 1.894, 7.31], [1.016, 9.328, 3.368], [10.209, 11.476, 5.831], [7.295, 4.207, 2.274], [2.452, 2.894, 9.155], [3.709, 1.159, 1.019], [0.398, 8.422, 9.965], [10.748, 8.775, 1.133], [7.609, 0.745, 9.264], [3.353, 1.961, 5.757], [11.403, 0.08, 1.856], [0.198, 2.617, 5.867], [0.782, 5.556, 1.976], [5.595, 10.996, 2.088], [3.955, 5.82, 2.519], [9.533, 2.257, 1.865], [10.71, 5.999, 11.254], [4.206, 4.514, 6.306], [1.179, 1.271, 11.289], [6.566, 7.083, 0.184], [4.313, 7.484, 7.407], [5.552, 9.759, 10.811], [6.681, 7.636, 3.151], [6.455, 1.833, 2.43], [3.423, 7.972, 10.319], [9.228, 3.704, 4.324], [0.243, 5.49, 7.073], [8.174, 0.794, 3.877], [6.983, 2.886, 4.836], [2.874, 7.416, 4.537], [9.88, 0.923, 11.155], [7.097, 4.463, 10.883], [2.949, 10.264, 5.808], [9.908, 7.684, 7.633], [3.022, 11.269, 3.389], [8.884, 8.238, 10.261], [2.295, 3.666, 0.092], [8.837, 2.701, 6.885], [5.336, 10.31, 8.116], [4.995, 5.117, 8.977], [4.661, 3.781, 3.929], [6.608, 4.42, 6.624], [4.475, 3.022, 10.639], [0.632, 8.203, 6.156], [1.775, 5.788, 10.663], [2.973, 9.496, 8.343], [6.825, 6.639, 8.913], [4.409, 8.795, 1.735], [2.081, 4.781, 4.774], [10.886, 3.299, 11.057], [2.832, 10.211, 0.183], [0.475, 3.012, 1.773], [5.317, 6.46, 5.138], [9.13, 5.458, 6.276], [10.699, 1.508, 8.501], [6.988, 7.208, 6.622], [2.605, 5.31, 8.315], [5.225, 9.21, 5.593], [9.809, 9.97, 3.478], [10.929, 6.471, 4.532]], "Ta": [[10.353, 1.667, 6.698], [3.04, 1.79, 10.743], [10.522, 7.839, 11.027], [3.777, 10.88, 1.741], [6.516, 0.33, 7.864], [3.224, 4.554, 9.927], [3.798, 5.588, 4.335], [6.634, 8.253, 4.9], [8.758, 10.617, 4.82], [3.91, 9.919, 10.058], [5.281, 2.878, 5.667], [8.184, 2.727, 3.043], [0.595, 4.623, 0.347], [5.548, 6.018, 7.201], [1.831, 8.864, 4.948]], "W": [[6.138, 5.828, 10.481], [11.163, 1.568, 0.847], [10.561, 6.536, 6.318]]}}, "structure_relaxed_by_dft": {"cubic_cell_side_angstrom": 11.349, "positions_angstrom": {"Al": [[11.03, 9.734, 2.353], [6.375, 0.328, 3.475], [4.112, 9.184, 6.921], [8.047, 3.971, 5.736], [3.509, 0.361, 4.969]], "Bi": [[9.05, 2.418, 9.639], [0.033, 4.419, 3.709], [3.015, 7.132, 0.949], [7.94, 8.458, 8.148], [1.864, 7.436, 8.624], [6.591, 8.815, 1.346], [1.999, 3.606, 6.773], [5.101, 3.434, 1.724]], "O": [[8.381, 8.706, 5.5], [3.901, 0.353, 9.631], [4.443, 5.543, 11.253], [5.206, 0.846, 4.733], [6.971, 9.998, 3.956], [7.507, 11.124, 6.535], [5.531, 1.884, 7.288], [1.144, 9.093, 3.068], [10.111, 11.316, 5.976], [7.139, 4.161, 2.081], [2.574, 2.811, 9.035], [3.694, 1.152, 1.086], [0.434, 8.363, 10.056], [10.357, 8.621, 1.225], [7.507, 0.745, 9.217], [3.273, 1.955, 5.731], [11.286, 0.032, 1.781], [0.148, 2.659, 5.597], [0.807, 5.55, 1.951], [5.562, 10.85, 2.079], [3.843, 5.716, 2.475], [9.412, 2.206, 1.8], [10.541, 5.888, 11.114], [4.094, 4.482, 6.269], [1.205, 1.232, 11.108], [6.689, 6.879, 0.26], [4.149, 7.375, 7.293], [5.632, 9.459, 10.633], [6.69, 7.49, 3.092], [6.369, 1.787, 2.394], [3.428, 7.82, 10.16], [9.085, 3.769, 4.226], [0.228, 5.503, 6.931], [8.124, 0.804, 3.895], [6.879, 2.908, 4.733], [2.851, 7.346, 4.526], [9.777, 0.892, 10.938], [7.182, 4.343, 10.565], [2.871, 10.171, 5.775], [9.836, 7.671, 7.619], [2.945, 11.103, 3.397], [8.721, 8.195, 10.158], [2.305, 3.595, 0.105], [8.688, 2.683, 6.794], [5.275, 10.078, 8.033], [4.959, 5.02, 8.889], [4.511, 3.689, 3.911], [6.482, 4.365, 6.572], [4.519, 2.971, 10.622], [0.534, 8.192, 5.937], [1.798, 5.743, 10.598], [2.897, 9.414, 8.257], [6.677, 6.659, 8.828], [4.402, 8.67, 1.734], [1.988, 4.764, 4.771], [10.757, 3.253, 10.898], [2.882, 10.099, 0.136], [0.461, 2.976, 1.741], [5.274, 6.361, 5.067], [8.959, 5.452, 6.258], [10.74, 1.759, 8.368], [6.885, 7.174, 6.573], [2.533, 5.258, 8.266], [5.12, 9.095, 5.466], [9.912, 9.925, 3.627], [10.661, 6.435, 4.416]], "Ta": [[10.262, 1.731, 6.597], [3.072, 1.703, 10.637], [10.326, 7.738, 10.953], [3.751, 10.697, 1.762], [6.379, 0.321, 7.854], [3.232, 4.484, 9.847], [3.718, 5.504, 4.3], [6.571, 8.145, 4.819], [8.711, 10.522, 4.857], [3.976, 9.737, 9.894], [5.193, 2.855, 5.628], [8.036, 2.755, 2.938], [0.594, 4.573, 0.363], [5.456, 5.976, 7.146], [1.802, 8.812, 4.782]], "W": [[6.158, 5.722, 10.376], [11.025, 1.525, 0.784], [10.382, 6.557, 6.216]]}}, "run_times": ["r²SCAN response to a field in our DFT code, 8 runs (97 to 98 atoms): 40 to 49 s each on one H100.", "r²SCAN+rVV10 relaxation in our DFT code, 4 runs (97 to 98 atoms): 75 to 109 s each on 8 vCPUs (AMD EPYC).", "r²SCAN+rVV10 force constants in our DFT code, along moves proposed by the learned potential PET-MAD-S 1.6, 4 runs (97 to 98 atoms): 169 to 349 s each on 8 vCPUs (AMD EPYC, Intel Xeon)."]}